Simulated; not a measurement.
{"material": "amorphous Ta₂O₅", "defect": "N in place of O", "method": "These results are calculated by density functional theory, in the hybrid HSE06 unless a key names another functional. The film is modelled by 6 periodic cells, with no surface, which were chosen from 8 for a low energy and a wide gap. First the learned potential PET-MAD-S 1.6 quenched them from the melt at about 70 K/ps, with springs to keep hot anions from pairing. r²SCAN then aged each by keeping whichever of over 100 local disturbances lowered it, and r²SCAN+rVV10 relaxed it to zero stress. Plain r²SCAN then relaxed its atoms once more. Each site is a random O atom of a cell. The film only relaxes about the defect, and isn't melted or annealed with it, so an impurity that was there during growth may be bonded otherwise. Our plane-wave PAW DFT code relaxed each charge at fixed volume and spin, first in r²SCAN (500 eV) from distorted starts and from the neighbouring charges' structures, and then in HSE06 (450 eV) from the best of those, at Γ. Spin–orbit coupling and zero-point motion are left out. Charged cells have Kumagai and Oba's correction, and vertical levels that of Gake et al., both in our own code, with the film's dielectric constants from perturbation theory in r²SCAN, at Γ in one to three of its cells.", "known_error": "In our tests, mostly on vacancies, H and main-group guests in oxides and nitrides, a site's thermodynamic level in HSE06 moved by 0.05 eV in VASP at the same structures (root mean square), by 0.2 in a cell four times as large, and by 0.2 with 60% more starts, which moved a mean of six sites by 0.1. Most hardly moved, and a few by 1 eV or more. Those starts moved HSE06's vertical levels by 0.4 eV, and formation energies in both HSE06 and r²SCAN by 0.2, apart from two sites in Si₃N₄. Where we compared them, HSE06's gaps of such cells lay from about 1.5 eV under measured ones (SiO₂ and AlN) to about 1 over (Nb₂O₅), so whether a level near an edge is in a real film's gap isn't settled.", "check_against_measurements": "In HSE06, eleven vertical levels in amorphous oxides were 0.9 eV from measured absorption, photoemission and detrapping energies (root mean square), which misses our bar of 0.6, though an absorption also has the attraction that these leave out. The error in a change was 1.2 eV, against 2.1 for predicting none. HSE06's thermodynamic levels in two silicate glasses failed against redox potentials in melts: under 80% of pairs were in order, and changes were worse than predicting none. A melt compensates each charge and these cells don't, and the errors follow the defect's charge, by about 1 eV for each unit.", "definitions": "A level is the Fermi level at which two relaxed charges are equal in energy, whatever barrier lies between them. A vertical level keeps the atoms of its first charge, and has no attraction between electron and hole. Each method's edges are its own highest filled and lowest empty levels of the same cell with nothing added. They can be tail states, and they and the film's own traps can lie on the miscoordinated atoms that a fast quench leaves. U is the level at which a charge gains an electron less that at which it loses one. It is given only at sites where every carrier is on or beside the defect, so its mean needn't be the difference of the mean levels. A carrier counts as spread if under about half of it lies in a sphere of 15 atoms' volume. So small a cell can't hold a shallow, hydrogen-like state. A state with no unpaired electron is spin-restricted. Each method has its own state of each charge, which is the lowest that it found, except that one with a spread carrier has to be 0.7 eV lower to count, and one with a carrier trapped elsewhere 0.5 eV. Charges that weren't tried can be lower, as the film itself can trap further carriers. A bond is any contact within 0.45 Å of the covalent radii's sum that no third atom bridges at over 80°. Formation energies have the Fermi level at the method's own valence edge, and exchange atoms with N₂ molecules and O₂ molecules. They leave out what the glass itself gained, where undoing the defect shows a gain. An atom's spin or share is that in its Voronoi cell.", "charges_tried": ["+1", "0", "−1"], "site": "5 of 6", "place_angstrom": [7.25, 9.03, 10.39], "bonds_of_the_O_that_was_there_in_r2scan": "Ta at 2.03, Ta at 2.08, Ta at 2.08 Å", "the_host_cells_atoms_by_number_of_bonds_in_r2scan": {"O": {"2": 46, "3": 28, "4": 1}, "Ta": {"5": 4, "6": 22, "7": 4}}, "structure_before_relaxing_made_from_the_r2scan_host": {"lattice_angstrom": [[11.188, -0.169, 0.145], [-0.169, 11.082, -0.002], [0.145, -0.003, 11.201]], "positions_angstrom": {"O1": [6.1, 0.51, 3.44], "O2": [3.11, 2.19, 7.35], "O3": [4.38, 4.87, 0.02], "O4": [6.13, 5.09, 5.58], "O5": [0.82, 10.47, 2.0], "O6": [4.6, 9.61, 4.82], "O7": [9.09, 10.78, 1.97], "O8": [0.57, 0.98, 8.39], "O9": [0.73, 4.13, 7.54], "O10": [9.71, 7.68, 3.4], "O11": [3.5, 2.63, 1.59], "O12": [9.59, 8.35, 9.29], "O13": [4.01, 9.97, 1.25], "O14": [8.76, 10.92, 9.41], "O15": [4.6, 9.09, 10.07], "O16": [3.33, 5.51, 2.93], "O17": [3.1, 0.1, 9.02], "O18": [5.71, 1.5, 1.23], "O19": [4.59, 2.23, 10.13], "O20": [6.05, 4.83, 8.09], "O21": [6.39, 0.8, 9.21], "O22": [9.71, 0.14, 6.88], "O23": [9.81, 6.3, 5.38], "O24": [10.11, 3.0, 6.06], "O25": [3.86, 6.84, 5.2], "O26": [0.37, 4.98, 4.87], "O27": [10.15, 3.55, 3.37], "O28": [6.95, 10.17, 12.5], "O29": [2.79, 3.98, 9.33], "O30": [-0.03, 6.55, 7.56], "O31": [8.14, 2.35, 8.05], "O32": [9.14, 8.61, 0.85], "O33": [0.93, 9.66, 8.52], "O34": [7.57, 3.11, 5.21], "O35": [7.09, 9.66, 7.77], "O36": [0.01, 6.6, 10.35], "O37": [0.49, 1.55, 3.14], "O38": [0.89, 6.17, 2.88], "O39": [8.79, 1.08, 3.94], "O40": [1.52, 7.44, 5.15], "O41": [5.89, 5.18, 2.36], "O42": [2.36, 9.25, 3.44], "O43": [8.45, 7.59, 7.0], "O44": [1.82, 1.86, 10.88], "O45": [2.09, 7.64, 9.39], "O46": [1.74, 10.23, 5.74], "O47": [2.69, 7.3, 1.06], "O48": [7.92, 6.28, 9.79], "O49": [4.79, 10.83, 7.16], "O50": [7.19, 0.45, 6.14], "O51": [6.9, 3.79, 10.48], "O52": [0.43, 8.21, 1.3], "O53": [1.65, 4.66, 0.56], "O54": [2.71, 4.32, 5.5], "O55": [5.72, 6.98, 11.16], "O56": [10.16, 5.57, 1.59], "O57": [7.99, 1.14, 0.3], "O58": [3.09, 0.8, 3.71], "O59": [7.5, 2.82, 2.52], "O60": [0.53, 1.07, 5.44], "O61": [8.24, 5.35, 3.58], "O62": [5.06, 3.07, 3.88], "O63": [3.33, 8.65, 7.23], "O64": [7.87, 9.23, 5.02], "O65": [10.68, -0.37, -0.19], "O66": [5.18, 7.85, 2.11], "O67": [5.91, 7.12, 8.54], "O68": [3.61, 5.64, 7.52], "O69": [5.64, 2.48, 7.24], "O70": [10.62, 9.77, 4.23], "O71": [2.04, 9.85, 10.88], "O72": [10.64, 8.9, 6.71], "O73": [8.71, 4.79, 7.34], "O74": [5.92, 7.94, 6.22], "Ta75": [8.67, 10.23, 11.2], "Ta76": [4.54, 1.67, 2.87], "Ta77": [6.48, 2.0, 10.72], "Ta78": [6.83, 4.14, 3.71], "Ta79": [2.9, 3.38, -0.1], "Ta80": [3.0, 8.69, 5.35], "Ta81": [2.57, 3.99, 7.44], "Ta82": [1.21, 0.3, 10.06], "Ta83": [7.77, 7.99, 8.67], "Ta84": [10.18, 5.46, 3.55], "Ta85": [0.65, 6.26, 0.85], "Ta86": [8.11, 0.46, 7.83], "Ta87": [3.06, 9.19, 9.05], "Ta88": [5.53, 8.94, 0.55], "Ta89": [11.35, 10.69, 7.07], "Ta90": [5.21, 6.3, 6.72], "Ta91": [6.24, 5.57, 9.9], "Ta92": [4.51, 6.12, 1.58], "Ta93": [7.18, 3.6, 6.96], "Ta94": [10.26, 9.18, 2.29], "Ta95": [4.57, 1.22, 8.19], "Ta96": [10.3, 2.02, 4.45], "Ta97": [7.61, 0.88, 2.38], "Ta98": [10.47, 4.8, 6.7], "Ta99": [0.14, 7.77, 8.89], "Ta100": [9.44, 8.26, 5.37], "Ta101": [1.36, 0.01, 3.9], "Ta102": [2.2, 5.79, 4.43], "Ta103": [6.16, 9.85, 5.91], "Ta104": [2.3, 9.15, 1.49], "N105": [7.25, 9.03, 10.39]}}, "gap_in_hse06_ev": 4.89, "gap_in_r2scan_ev": 3.77, "levels": [{"charges": "+1/0", "above_valence_edge_in_hse06_ev": 2.5, "below_conduction_edge_in_hse06_ev": 2.39, "above_valence_edge_in_r2scan_ev": 1.5}, {"charges": "0/−1", "above_valence_edge_in_hse06_ev": 2.09, "below_conduction_edge_in_hse06_ev": 2.8, "above_valence_edge_in_r2scan_ev": 1.36}, {"charges": "+1/−1", "above_valence_edge_in_hse06_ev": 2.29, "below_conduction_edge_in_hse06_ev": 2.59, "above_valence_edge_in_r2scan_ev": 1.43}], "vertical_levels": [{"from_charge": "0", "to_charge": "−1", "above_valence_edge_in_hse06_ev": 3.36, "below_conduction_edge_in_hse06_ev": 1.53}, {"from_charge": "−1", "to_charge": "0", "above_valence_edge_in_hse06_ev": 0.89, "below_conduction_edge_in_hse06_ev": 4.0}], "u_by_charge_in_hse06_ev": {"0": -0.42}, "gained_by_the_glass_itself_in_hse06_ev": 0.06, "gained_by_the_glass_itself_in_r2scan_ev": 0.06, "states_in_hse06": [{"charge": "+1", "unpaired_electrons": 0, "carriers": "on or beside the defect", "lowest_of_the_charges_tried_at_fermi_levels": "below 2.29 eV", "formation_energy_in_hse06_ev": 2.4, "formation_energy_in_r2scan_ev": 3.34, "correction_included_in_hse06_ev": 0.08, "bonds_of_the_added_N": "O at 1.46, Ta at 2.02, Ta at 2.14, Ta at 2.33 Å", "new_bonds_between_anions": ["O35–N105 at 1.46 Å"], "unpaired_electrons_tried_in_either_method": [0, 2], "starts": {"HSE06": 1, "r²SCAN": 16}, "largest_force_ev_per_angstrom": 0.032, "relaxed_positions_of_atoms_that_moved_over_0.15_angstrom": {"O2": [3.14, 1.98, 7.26], "O6": [4.82, 9.29, 4.88], "O9": [0.55, 3.92, 7.58], "O10": [9.86, 7.62, 3.35], "O12": [9.96, 8.31, 9.24], "O14": [8.91, 11.14, 9.53], "O17": [3.08, 0.29, 9.33], "O21": [6.51, 0.95, 9.31], "O22": [9.68, -0.06, 6.99], "O23": [9.7, 6.45, 5.48], "O26": [0.24, 5.13, 4.9], "O29": [2.73, 3.71, 9.25], "O30": [0.15, 6.44, 7.53], "O31": [8.23, 2.27, 7.87], "O33": [1.12, 9.7, 8.48], "O35": [7.04, 9.61, 8.84], "O36": [0.29, 6.63, 10.31], "O43": [8.3, 8.4, 6.86], "O44": [1.69, 1.85, 10.98], "O45": [2.39, 7.7, 9.23], "O48": [7.65, 6.38, 9.39], "O49": [4.55, 10.59, 7.82], "O50": [7.02, -0.27, 6.55], "O54": [2.45, 4.1, 5.4], "O55": [5.89, 7.01, 11.26], "O57": [8.02, 1.25, 0.41], "O64": [7.88, 8.97, 4.48], "O65": [10.73, -0.49, -0.03], "O67": [4.93, 6.73, 8.75], "O68": [3.31, 5.33, 7.38], "O69": [5.71, 2.3, 7.22], "O72": [10.83, 8.83, 6.65], "O74": [5.97, 7.68, 6.66], "Ta75": [8.74, 10.43, 11.29], "Ta77": [6.52, 2.12, 10.81], "Ta81": [2.37, 3.7, 7.35], "Ta83": [8.22, 8.02, 8.8], "Ta87": [3.27, 9.44, 8.94], "Ta90": [4.96, 6.08, 6.84], "Ta91": [5.9, 5.63, 9.88], "Ta95": [4.58, 1.26, 8.35], "Ta99": [0.58, 7.69, 8.8], "Ta100": [9.59, 8.32, 5.3], "Ta103": [6.49, 9.2, 5.7], "N105": [7.36, 9.2, 10.19]}}, {"charge": "0", "unpaired_electrons": 1, "carriers": "on or beside the defect", "formation_energy_in_hse06_ev": 4.91, "formation_energy_in_r2scan_ev": 4.84, "bonds_of_the_added_N": "Ta at 2.08, Ta at 2.11, Ta at 2.17 Å", "atoms_with_most_spin": [{"atom": "N105", "spin": 0.83}], "unpaired_electrons_tried_in_either_method": [1], "starts": {"HSE06": 1, "r²SCAN": 18}, "largest_force_ev_per_angstrom": 0.016, "relaxed_positions_of_atoms_that_moved_over_0.15_angstrom": {"O2": [3.16, 1.94, 7.24], "O6": [4.73, 9.46, 4.99], "O9": [0.67, 3.92, 7.48], "O12": [9.92, 8.36, 9.3], "O17": [3.12, 0.21, 9.22], "O22": [9.7, -0.01, 6.91], "O29": [2.82, 3.76, 9.21], "O30": [0.15, 6.43, 7.55], "O33": [1.1, 9.7, 8.47], "O35": [7.25, 9.6, 7.91], "O36": [0.23, 6.67, 10.32], "O43": [8.61, 7.62, 6.99], "O45": [2.33, 7.71, 9.28], "O48": [7.64, 6.44, 9.52], "O49": [4.66, 10.5, 7.68], "O50": [6.95, 0.33, 6.35], "O51": [6.79, 3.86, 10.4], "O54": [2.6, 4.08, 5.35], "O55": [5.82, 7.02, 11.28], "O63": [3.21, 8.57, 7.13], "O67": [4.9, 6.75, 8.78], "O68": [3.38, 5.37, 7.32], "O72": [10.8, 8.83, 6.69], "O74": [5.93, 7.8, 6.7], "Ta75": [8.68, 10.37, 11.3], "Ta81": [2.49, 3.71, 7.29], "Ta83": [8.18, 8.05, 8.76], "Ta87": [3.27, 9.36, 8.92], "Ta90": [5.02, 6.18, 6.8], "Ta91": [5.9, 5.66, 9.87], "Ta99": [0.5, 7.72, 8.8], "Ta103": [6.26, 9.61, 6.08]}}, {"charge": "−1", "unpaired_electrons": 0, "lowest_of_the_charges_tried_at_fermi_levels": "above 2.29 eV", "formation_energy_in_hse06_ev": 6.99, "formation_energy_in_r2scan_ev": 6.2, "correction_included_in_hse06_ev": 0.05, "bonds_of_the_added_N": "Ta at 1.98, Ta at 2.00, Ta at 2.02 Å", "unpaired_electrons_tried_in_either_method": [0], "starts": {"HSE06": 1, "r²SCAN": 10}, "largest_force_ev_per_angstrom": 0.012, "relaxed_positions_of_atoms_that_moved_over_0.15_angstrom": {"O2": [3.14, 1.93, 7.21], "O6": [4.73, 9.44, 4.97], "O9": [0.65, 3.91, 7.48], "O12": [9.88, 8.39, 9.35], "O17": [3.09, 0.23, 9.23], "O22": [9.67, -0.12, 6.88], "O29": [2.81, 3.74, 9.18], "O30": [0.09, 6.4, 7.58], "O33": [1.08, 9.74, 8.49], "O36": [0.22, 6.72, 10.33], "O38": [0.93, 6.01, 2.87], "O43": [8.62, 7.71, 7.05], "O45": [2.27, 7.73, 9.24], "O48": [7.6, 6.43, 9.47], "O49": [4.61, 10.51, 7.68], "O50": [6.95, 0.3, 6.31], "O54": [2.56, 4.05, 5.32], "O63": [3.2, 8.57, 7.12], "O67": [4.88, 6.71, 8.74], "O68": [3.36, 5.35, 7.27], "O72": [10.89, 8.77, 6.76], "O74": [5.93, 7.76, 6.64], "Ta81": [2.47, 3.7, 7.27], "Ta83": [8.1, 8.12, 8.88], "Ta87": [3.23, 9.38, 8.91], "Ta90": [5.02, 6.15, 6.76], "Ta91": [5.89, 5.62, 9.83], "Ta99": [0.44, 7.76, 8.77], "Ta103": [6.29, 9.58, 6.02]}}]}